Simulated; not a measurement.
{"formula": "K3LuV2O8", "space_group": "P-3m1", "property": "band gap", "method": {"name": "HSE06, without phonons or spin–orbit coupling, but for the values that name the coupling", "program": "dft"}, "structure": {"cell": {"a": 5.866, "c": 7.486}, "sites": [["K", "1a", 0, 0, 0], ["K", "2d", "1/3", "2/3", 0.3179], ["Lu", "1b", 0, 0, 0.5], ["V", "2d", "1/3", "2/3", 0.7573], ["O", "2d", "1/3", "2/3", 0.9769], ["O", "6i", 0.1736, 0.8264, 0.6752]], "relaxed_in": "r²SCAN", "starting_structure": "a measured one from the Crystallography Open Database"}, "values": {"band_gap_eV": 5.0, "gap_type": "indirect", "valence_top_at": "M", "conduction_bottom_at": "Γ", "least_direct_gap_eV": 5.11, "least_direct_gap_at": "Γ", "band_gap_with_spin_orbit_eV": 4.98}, "ground_state": {"method": "r²SCAN", "program": "dft", "energy_above_hull_meV_per_atom": 0, "band_gap_eV": 3.8, "magnetic_order": "none"}, "notes_on_the_results": {"notes": ["The gap with spin–orbit coupling is HSE06's, less the 0.02 eV that the coupling takes from the gap in r²SCAN on this structure."], "on_the_method": {"known_error": "In our tests on 35 oxides of early transition metals to which it gave over 4 eV, HSE06's gap was always wider than the measured one, mostly an edge of absorption, by 1.0 eV on average."}}, "run_times": {"this_property": ["HSE06 single point with band energies (14 atoms, 36 k-points, bands at 3 k-points): 19 s on 16 vCPUs (AMD EPYC).", "r²SCAN+SOC single point with band energies (14 atoms, 48 k-points, with a search for the band edges over many further k-points): 10 s on 16 vCPUs (AMD EPYC).", "Together these used 7.7 vCPU-minutes.", "Of these, the runs added for a study of the band edges with spin–orbit coupling (methods run: r²SCAN+SOC) used 2.7 vCPU-minutes.", "A calculation may also rest on runs that weren't added for it."]}}